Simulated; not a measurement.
{"formula": "CaLa4Pt4", "space_group": "I4/m", "property": "orbital make-up of the electronic states", "method": {"name": "r²SCAN, with Löwdin's projections of the states", "program": "our DFT code", "known_error": "In our tests on 61 crystals, our DFT code and VASP agreed within 0.05 eV on a centre and 1 point on a share nine times in ten, but another choice of orbitals often changes a share by 10 to 60% of itself, and typically moves a centre by 0.1 eV, or by 0.3 for an early metal's d and 0.7 for a metal's p."}, "notes": ["Our DFT code projects the states on free atoms' orbitals, made orthogonal by Löwdin's method, and our own script averages over energy, so counts and shares are approximate.", "A shell's centre is the mean energy of the middle 80% of its filled states, over all its element's atoms, and its marks are the means around their 10% and 90% points. Its count includes its share of the bonds, so a formally empty shell has one too.", "Energies are from the Fermi level, and states are counted down to −12 eV, or −17 for La 5d. A shell may have gaps between its marks, so its centre is a mean and needn't be a level. Weight in a distant band can pull a mark far out, and the centre too.", "Densities of states are of both spins, and are converged to about 5%, except beside narrow peaks and in dips. Those at the Fermi level are averaged over about 0.1 eV, so beside a steep edge they take in its tail.", "The rest of the states lies in shells that aren't named, such as most elements' outer s, or in no orbital, as between the atoms. Most metals' empty p shells aren't projected on, so their neighbours' counts and shares take in part of that weight.", "The empty d shell of Ca is projected on for the shares, and not for the counts.", "The d shells of Ca and La are wide enough to take in part of the neighbours' states, so their weight in the filled states and at the Fermi level can be too high.", "The f shell of La is empty in the free atom, so its count is mixed in from other states, and its weight in the filled states and at the Fermi level depends much on the projection.", "These states are calculated without spin–orbit coupling, which would split Pt 5d."], "structure": {"cell": {"a": 9.481, "c": 5.922}, "sites": [["Ca", "2a", 0, 0, 0], ["La", "8h", 0.1874, 0.3952, 0], ["Pt", "8h", 0.1034, 0.7026, 0]], "relaxed_in": "r²SCAN", "starting_structure": "a calculated one from the Alexandria database"}, "values": {"filled_shells": {"La 5d": {"electrons_per_atom": 2.1, "centre_eV": -2.72, "lower_mark_eV": -4.3, "upper_mark_eV": -0.3}, "La 4f": {"electrons_per_atom": 0.2, "centre_eV": -2.69, "lower_mark_eV": -3.8, "upper_mark_eV": -0.3}, "Pt 5d": {"electrons_per_atom": 9.0, "centre_eV": -3.52, "lower_mark_eV": -4.1, "upper_mark_eV": -3.0}}, "states_at_the_fermi_level_per_eV_per_atom": 0.69, "mean_states_per_eV_per_atom_in_ranges_from_the_fermi_level": {"−1.5 to 0 eV": 0.43, "−0.3 to 0 eV": 0.61, "0 to 0.3 eV": 0.62, "0 to 1.5 eV": 1.14}, "shares_at_the_fermi_level_percent": {"La 5d": 51, "La 4f": 7, "Ca 3d": 6, "Pt 5d": 4, "the rest": 31}, "states_at_the_fermi_level_per_eV_per_atom_of_its_element": {"Ca 3d": 0.4, "La 5d": 0.8, "La 4f": 0.1, "Pt 5d": 0.068}}, "ground_state": {"method": "r²SCAN", "program": "our DFT code", "energy_above_hull_meV_per_atom": 39, "magnetic_order": "none"}, "notes_on_the_results": {"notes": ["Within 1.5 eV of the Fermi level the density of states, per eV and atom and averaged over about 0.1 eV, is highest (1.84) at +1.40 eV. Within 1.5 eV of the Fermi level it is lowest (0.20) at the lower end of that range."]}, "run_times": {"this_property": ["Our DFT code, r²SCAN single point with density of states, 2 runs (9 atoms, 7×7×7 k-mesh, 13×13×13 k-mesh for the density of states): 42 to 43 s each on 16 vCPUs (AMD EPYC).", "Of these, the runs added for the analysis of the shells (methods run: r²SCAN) used 11 vCPU-minutes.", "Of these, the runs added for the analysis of the Fermi level (methods run: r²SCAN) used 11 vCPU-minutes.", "A calculation may also rest on runs that weren't added for it."]}}